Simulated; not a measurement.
{"formula": "C12H8N6O2S2", "space_group": "P-1", "property": "electric field gradients and quadrupole couplings", "method": {"name": "r²SCAN+rVV10", "program": "dft", "known_error": "In our tests on 74 crystals, 83 quadrupole couplings of various elements lay typically 10% from the measured ones, and within 25% four times in five, though small ones can be far off."}, "notes": ["The gradients are for atoms at rest. Vzz is the tensor's principal value of largest size. A coupling is the size of eQVzz/h, for the isotope's tabulated quadrupole moment Q (Stone, IAEA, INDC(NDS)-0833, 2021). A site's number counts its element's sites in the structure's order.", "Our tests had no ²H, and no ¹⁴N in a molecule. Where water or a CH₃, NH₃ or NH₄ group turns, a measured coupling is an average, and can be far smaller."], "caution": "Some of these results are doubtful; see the notes after them.", "values": {"sites": {"C1": {"Vzz_1e21_V_per_m2": 2.63, "asymmetry": 0.8}, "C2": {"Vzz_1e21_V_per_m2": 3.62, "asymmetry": 0.3}, "C3": {"Vzz_1e21_V_per_m2": 2.96, "asymmetry": 0.21}, "C4": {"Vzz_1e21_V_per_m2": 3.95, "asymmetry": 0.23}, "C5": {"Vzz_1e21_V_per_m2": -1.8, "asymmetry": 0.96}, "C6": {"Vzz_1e21_V_per_m2": -2.21, "asymmetry": 0.68}, "C7": {"Vzz_1e21_V_per_m2": -2.47, "asymmetry": 0.97}, "C8": {"Vzz_1e21_V_per_m2": 1.09, "asymmetry": 0.31}, "C9": {"Vzz_1e21_V_per_m2": -1.89, "asymmetry": 0.47}, "C10": {"Vzz_1e21_V_per_m2": 1.41, "asymmetry": 0.67}, "C11": {"Vzz_1e21_V_per_m2": -2.48, "asymmetry": 0.68}, "C12": {"Vzz_1e21_V_per_m2": 3.22, "asymmetry": 0.18}, "H1": {"Vzz_1e21_V_per_m2": 2.77, "asymmetry": 0.04, "isotope": "2H", "quadrupole_coupling_size_MHz": 0.191, "highest_NQR_line_MHz": 0.145}, "H2": {"Vzz_1e21_V_per_m2": 2.91, "asymmetry": 0.06, "isotope": "2H", "quadrupole_coupling_size_MHz": 0.201, "highest_NQR_line_MHz": 0.153}, "H3": {"Vzz_1e21_V_per_m2": 2.86, "asymmetry": 0.02, "isotope": "2H", "quadrupole_coupling_size_MHz": 0.198, "highest_NQR_line_MHz": 0.149}, "H4": {"Vzz_1e21_V_per_m2": 3.56, "asymmetry": 0.18, "isotope": "2H", "quadrupole_coupling_size_MHz": 0.246, "highest_NQR_line_MHz": 0.195}, "H5": {"Vzz_1e21_V_per_m2": 3.4, "asymmetry": 0.18, "isotope": "2H", "quadrupole_coupling_size_MHz": 0.235, "highest_NQR_line_MHz": 0.187}, "H6": {"Vzz_1e21_V_per_m2": 2.93, "asymmetry": 0.1, "isotope": "2H", "quadrupole_coupling_size_MHz": 0.202, "highest_NQR_line_MHz": 0.157}, "H7": {"Vzz_1e21_V_per_m2": 2.91, "asymmetry": 0.09, "isotope": "2H", "quadrupole_coupling_size_MHz": 0.201, "highest_NQR_line_MHz": 0.155}, "H8": {"Vzz_1e21_V_per_m2": 2.9, "asymmetry": 0.06, "isotope": "2H", "quadrupole_coupling_size_MHz": 0.2, "highest_NQR_line_MHz": 0.153}, "O1": {"Vzz_1e21_V_per_m2": -22.7, "asymmetry": 0.65, "isotope": "17O", "quadrupole_coupling_size_MHz": 14.0, "highest_NQR_line_MHz": 3.93}, "O2": {"Vzz_1e21_V_per_m2": -21.5, "asymmetry": 0.76, "isotope": "17O", "quadrupole_coupling_size_MHz": 13.3, "highest_NQR_line_MHz": 3.66}, "N1": {"Vzz_1e21_V_per_m2": -2.05, "asymmetry": 0.31, "Vzz_axis": "at 61° to its shortest bond (to O)", "isotope": "14N", "quadrupole_coupling_size_MHz": 1.01, "highest_NQR_line_MHz": 0.837}, "N2": {"Vzz_1e21_V_per_m2": -7.57, "asymmetry": 0.27, "Vzz_axis": "at 45° to its shortest bond (to C)", "isotope": "14N", "quadrupole_coupling_size_MHz": 3.74, "highest_NQR_line_MHz": 3.06}, "N3": {"Vzz_1e21_V_per_m2": -7.15, "asymmetry": 0.11, "Vzz_axis": "at 47° to its shortest bond (to C)", "isotope": "14N", "quadrupole_coupling_size_MHz": 3.53, "highest_NQR_line_MHz": 2.75}, "N4": {"Vzz_1e21_V_per_m2": -8.03, "asymmetry": 0.28, "Vzz_axis": "at 86° to the line to its nearest atom, an H", "isotope": "14N", "quadrupole_coupling_size_MHz": 3.97, "highest_NQR_line_MHz": 3.25}, "N5": {"Vzz_1e21_V_per_m2": -7.09, "asymmetry": 0.37, "Vzz_axis": "at 45° to its shortest bond (to C)", "isotope": "14N", "quadrupole_coupling_size_MHz": 3.5, "highest_NQR_line_MHz": 2.95}, "N6": {"Vzz_1e21_V_per_m2": -7.39, "asymmetry": 0.2, "Vzz_axis": "at 44° to its shortest bond (to C)", "isotope": "14N", "quadrupole_coupling_size_MHz": 3.65, "highest_NQR_line_MHz": 2.92}, "S1": {"Vzz_1e21_V_per_m2": 19.8, "asymmetry": 0.02, "isotope": "33S", "quadrupole_coupling_size_MHz": 33.2, "highest_NQR_line_MHz": 16.6}, "S2": {"Vzz_1e21_V_per_m2": 20.3, "asymmetry": 0.16, "isotope": "33S", "quadrupole_coupling_size_MHz": 34.0, "highest_NQR_line_MHz": 17.1}}}, "structure": {"cell": {"a": 7.183, "b": 8.185, "c": 11.534, "alpha": 82.93, "beta": 81.13, "gamma": 68.37}, "sites": [["C", "2i", 0.0065, 0.4534, 0.2858], ["C", "2i", 0.0255, 0.0982, 0.3058], ["C", "2i", 0.0616, 0.7945, 0.6029], ["C", "2i", 0.072, 0.6186, 0.6131], ["C", "2i", 0.1024, 0.348, 0.1892], ["C", "2i", 0.1097, 0.1681, 0.2019], ["C", "2i", 0.3495, 0.7448, 0.8493], ["C", "2i", 0.3697, 0.895, 0.7863], ["C", "2i", 0.4317, 0.5873, 0.7877], ["C", "2i", 0.4522, 0.2587, 0.3908], ["C", "2i", 0.4703, 0.414, 0.3311], ["C", "2i", 0.4671, 0.8909, 0.6702], ["H", "2i", 0.0279, 0.9644, 0.3111], ["H", "2i", 0.1289, 0.8422, 0.5219], ["H", "2i", 0.1455, 0.5375, 0.5402], ["H", "2i", 0.2166, 0.8442, 1.0092], ["H", "2i", 0.2531, 0.6248, 1.0018], ["H", "2i", 0.3033, 1.0198, 0.8265], ["H", "2i", 0.376, 0.2594, 0.4794], ["H", "2i", 0.4755, 1.0136, 0.6268], ["O", "2i", 0.0573, 0.7003, 0.191], ["O", "2i", 0.0975, 0.2799, 0.6319], ["N", "2i", 0.0122, 0.3643, 0.7186], ["N", "2i", 0.191, 0.3903, 0.0849], ["N", "2i", 0.2029, 0.0807, 0.1055], ["N", "2i", 0.2574, 0.7399, 0.96], ["N", "2i", 0.4036, 0.5752, 0.3728], ["N", "2i", 0.4246, 0.4305, 0.8321], ["S", "2i", 0.2734, 0.2158, 0.0125], ["S", "2i", 0.4644, 0.7042, 0.2694]], "relaxed_in": "r²SCAN+rVV10", "starting_structure": "a measured one from the Crystallography Open Database"}, "ground_state": {"method": "r²SCAN+rVV10", "program": "dft", "energy_above_hull_meV_per_atom": 340, "magnetic_order": "none"}, "notes_on_the_results": {"notes": ["By Löwdin's projections, N2's p orbital along the axis of Vzz holds 1.55 electrons, and the two across it 1.19 each on average; N4's p orbital along the axis of Vzz holds 1.68 electrons, and the two across it 1.28 each on average; N6's p orbital along the axis of Vzz holds 1.56 electrons, and the two across it 1.20 each on average. These counts move charge from anions to cations, so they compare only between sites with like neighbours, and to about 0.03 electron. In our tests such counts followed large changes of a gradient, but not always those of about 10%.", "Where the asymmetry is near 1, Vzz's sign and axis say little.", "The remaining notes are on the crystal's structure and ground state.", "Its volume ends 8% smaller than in the measured structure from which it began. The calculation leaves out thermal and zero-point expansion.", "In our tests on crystals of molecules, so narrow a gap in r²SCAN+rVV10 was typically 25 to 40% narrower than HSE06's, which may itself be too narrow."]}, "run_times": {"this_property": ["r²SCAN+rVV10 single point with electric field gradients (60 atoms, 80 k-points): 39 s on 16 vCPUs (Intel Xeon).", "r²SCAN+rVV10 single point (60 atoms, 80 k-points): 1.8 min on 16 vCPUs (Intel Xeon).", "Together these used 39 vCPU-minutes."]}}